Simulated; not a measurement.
{"formula": "BaAl2Sb2", "space_group": "R-3m", "property": "band gap", "method": {"name": "HSE06, without phonons or spin–orbit coupling, but for the values that name the coupling", "program": "dft", "known_error": "In our tests on 27 semiconductors to which it gave under 1 eV, HSE06 missed the measured gap by 0.2 eV on average."}, "notes": ["The change that spin–orbit coupling makes to the gap is from HSE06 made self-consistent with it.", "Coordinates of k are in the reciprocal axes of the conventional cell."], "caution": "The crystal's structure or ground state is in some doubt; see the notes after the results.", "structure": {"cell": {"a": 4.427, "c": 27.811}, "sites": [["Ba", "3a", 0, 0, 0], ["Al", "6c", 0, 0, 0.4543], ["Sb", "6c", 0, 0, 0.2485]], "relaxed_in": "r²SCAN+rVV10", "starting_structure": "a calculated one from the Alexandria database"}, "values": {"band_gap_eV": 0.08, "gap_type": "indirect", "valence_top_at": "zone-boundary point k = (0, 0, 1.5)", "conduction_bottom_at": "zone-boundary point k = (0, 0.5, 1)", "least_direct_gap_eV": 0.73, "least_direct_gap_at": "zone-boundary point k = (0, 0, 1.5)", "band_gap_with_spin_orbit_eV": 0.05, "least_direct_gap_with_spin_orbit_eV": 0.7}, "ground_state": {"method": "r²SCAN+rVV10", "program": "dft", "energy_above_hull_meV_per_atom": 52, "band_gap_eV": 0.0, "band_gap_with_spin_orbit_eV": 0.0, "magnetic_order": "none"}, "notes_on_the_results": {"notes": ["The remaining notes are on the crystal's structure and ground state.", "The ground state's bands, in r²SCAN+rVV10, touch or overlap only slightly, and that functional can close a real gap."]}, "run_times": {"this_property": ["HSE06 single point with band energies, 2 runs (5 atoms, 100 k-points): 14 s (bands at 2 k-points) and 14 s (bands at 3 k-points) on 16 vCPUs (AMD EPYC).", "HSE06+SOC single point with band energies, 2 runs (5 atoms, 100 k-points): 62 s (bands at 1 k-point) and 88 s (bands at 3 k-points) on 16 vCPUs (AMD EPYC).", "Together these used 47 vCPU-minutes."]}}